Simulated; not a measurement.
{"step": "H in the O vacancy → the vacancy + H on a nearby anion, in a cell of charge +1", "site": "a vacancy of O", "place": "6.1 Å into the amorphous La₂O₃ from interface 1, amorphous La₂O₃ under amorphous SiO₂", "stack": "amorphous La₂O₃ on amorphous SiO₂", "series": ["the reactions of one O vacancy (at O158, a vacancy of O) in a stack of amorphous La₂O₃ on amorphous SiO₂, by the reagent", "the step H in the O vacancy → the vacancy + H on a nearby anion, in a cell of charge +1, at the O vacancy of amorphous La₂O₃ in a stack of amorphous La₂O₃ on amorphous SiO₂, by its depth at interface 1, amorphous La₂O₃ under amorphous SiO₂"], "model": "The clean cell has 195 atoms and is 11.0 × 11.0 Å in the plane. It repeats 13 Å of amorphous La₂O₃ and 13 Å of amorphous SiO₂, with no vacuum. The periodic stack has 13 Å of amorphous La₂O₃ and 13 Å of amorphous SiO₂, with two abrupt interfaces and no hydrogen. Both glasses were melted and quenched together, with walls to keep their cations from mixing, on the learned potential NEP89, and then annealed on the learned potential PET-MAD, while a restraint kept the layers from polarising along the normal. This one was chosen from 8 that r²SCAN relaxed, by their energies, gaps, built-in fields and odd coordinations. r²SCAN aged it by keeping whichever of 280 local disturbances lowered it, and relaxed its atoms and its period at a fixed area. It is one model of many possible local structures.", "method": "Plane-wave PAW DFT in our DFT code, with waves that fade out about a cutoff of 510 eV and end at 561, the one k-point (¼, ¼, ¼) and 0.01 eV of Gaussian smearing. A model of springs sketched routes for this step, with its possible partners and the sides from which they meet. A learned potential followed those, and proposed 4 routes. The meta-GGA r²SCAN took a single point at each one's top, and relaxed the ends of each, with all atoms free in a fixed lattice. It ran a climbing-image nudged elastic band of five inner images on 2 of them, and the one with about the lowest top is given, with a preference for the named bonds and for low ends. The screened hybrid HSE06 then relaxed that route's ends and band again. The values in the double range-separated hybrid HISS are single points on HSE06's structures. A charge's periodic images are removed by this study's own solution of Komsa and Pasquarello's model for layered dielectrics. A band edge is the bulk's in the same functional, lined up by the potential in its layer. Every functional's start, top and end were solved with a search for lower electronic states. This is one step at one site of one model, and another mechanism can be lower. The energies have no vibrations, tunnelling or temperature.", "known_errors": "Against 10 measured activation energies of H₂'s reaction with dangling bonds and of the H's loss, with zero-point terms, HSE06 was 0.35 eV off on average (16% of their size). That missed our marks, but beat predicting no change between like cases. The others' mean misses were: HISS 0.36 eV (17%), r²SCAN 0.39 eV (18%). At the Si and Ge of a channel, its barriers counted from H₂ in the gas were on average 0.33 eV too low (21%), and its energies to free an H atom 0.48 eV too high (18%). Some of the measured barriers count from H₂ dissolved in the oxide, which could move that first error by 0.1 eV (6%) either way. Those are all in Si, SiGe, SiC or SiO₂, and no other material's, passivant's or step's energy was checked. In 162 cases drawn at random, a wider search from another seed found a top over 0.1 eV lower in r²SCAN for 11, by up to 1.05 eV (65% of its barrier). In 124 cases, VASP's r²SCAN barrier on the same structures differed by 0.01 eV on average (0.9%).", "notes": ["In HSE06 an atom over 5 Å away moves by over 0.4 Å between the ends, so the energies may include a change in the stack itself.", "The two paths differ in whether La19–O168, La10–O195, La17–O142, La19–O177 and La20–O73 change, so some of the functionals' spread may come from that.", "In HSE06, HISS and r²SCAN the end is lower with more unpaired spins than the path had, and has that state's energy, without a relaxation of its own."], "conventions": "The reaction energy is the end's less the start's. Each is this route's own local minimum, with the reactants or the products side by side, and their lowest form can lie well under it. Atoms keep their numbers in the clean stack, but for added ones and the site's own H, which follow those, and z runs across the layers. Each near atom is given in one periodic image, so a bond may cross the cell's edge. An IAO charge is an atom's charge in our DFT code's intrinsic atomic orbitals. This thin cell's gap is wider than the bulk's, so it can hold a carrier on atoms that it would leave in a thick layer.", "bonds_in_HSE06": {"broken": ["La8–O81", "La17–O89", "La18–O55", "La18–H196", "La19–O168", "La20–O126", "La31–H196", "La34–O126", "La35–O178", "La35–H196"], "formed": ["La8–O178", "La17–O142", "La19–O177", "La20–O73", "La24–O62", "La27–O55", "La33–O58", "O126–H196"]}, "barrier_eV": {"HSE06": 2.32, "HISS": 2.53, "r²SCAN": 2.31}, "reverse_barrier_eV": {"HSE06": 0.71, "HISS": 0.88, "r²SCAN": 0.53}, "reaction_energy_eV": {"HSE06": 1.61, "HISS": 1.66, "r²SCAN": 1.78}, "agreement_of_the_functionals": {"spread_of_the_barrier": "0.22 eV, or 9% of HSE06's barrier", "all_give_the_reaction_energy_one_sign": true}, "paths": {"HSE06": {"distance_along_it_angstrom": [0.0, 1.18, 2.25, 3.33, 4.46, 5.77, 7.14], "uncorrected_energy_eV": [0.0, 0.07, 0.3, 2.31, 1.83, 1.71, 1.59], "lengths_angstrom": {"La8–O81": [2.64, 2.73, 2.68, 2.68, 2.83, 3.23, 3.55], "La8–O178": [3.79, 3.59, 3.45, 3.34, 2.79, 2.52, 2.47], "La17–O89": [2.57, 2.65, 2.78, 2.78, 2.84, 3.47, 4.08], "La17–O142": [3.32, 3.12, 2.87, 2.82, 2.72, 2.53, 2.49], "La18–O55": [2.59, 3.35, 3.82, 3.84, 3.85, 3.75, 3.77], "La18–H196": [2.5, 2.45, 2.41, 2.94, 3.38, 3.25, 3.14], "La19–O168": [2.65, 2.64, 2.58, 2.56, 2.56, 2.7, 3.31], "La19–O177": [3.18, 3.18, 3.21, 3.22, 3.2, 3.05, 2.66], "La20–O73": [3.17, 2.95, 2.75, 2.57, 2.46, 2.54, 2.66], "La20–O126": [2.49, 2.57, 2.79, 2.8, 3.19, 3.15, 2.93], "La20–H196": [2.75, 2.78, 2.59, 2.48, 2.7, 2.74, 2.66], "La24–O62": [3.4, 3.38, 3.42, 3.46, 3.47, 3.27, 2.88], "La27–O55": [3.66, 3.14, 2.87, 2.83, 2.79, 2.78, 2.7], "La31–H196": [2.67, 2.68, 2.57, 2.39, 2.6, 2.88, 3.08], "La33–O58": [3.55, 3.19, 3.05, 3.0, 2.96, 2.97, 2.88], "La34–O126": [2.71, 2.66, 2.58, 3.07, 2.89, 3.21, 3.6], "La35–O178": [2.63, 2.75, 2.79, 2.88, 3.44, 3.86, 4.09], "La35–H196": [2.61, 2.63, 3.04, 3.83, 4.51, 4.94, 5.18], "O126–H196": [2.96, 2.94, 2.59, 1.31, 0.98, 0.97, 0.98]}}, "r²SCAN": {"distance_along_it_angstrom": [0.0, 1.12, 2.07, 3.09, 4.08, 5.19, 6.43], "uncorrected_energy_eV": [0.0, 0.04, 0.32, 2.3, 2.0, 1.92, 1.8], "lengths_angstrom": {"La8–O81": [2.77, 2.84, 2.76, 2.76, 2.91, 3.22, 3.46], "La8–O178": [3.7, 3.52, 3.41, 3.33, 2.94, 2.58, 2.49], "La10–O195": [2.87, 3.0, 3.04, 3.04, 3.2, 3.32, 3.17], "La17–O89": [2.68, 2.76, 2.81, 2.8, 2.85, 3.41, 4.18], "La18–O55": [2.69, 3.44, 3.81, 3.82, 3.76, 3.68, 3.66], "La18–H196": [2.5, 2.46, 2.47, 3.01, 3.33, 3.25, 3.17], "La20–O126": [2.56, 2.62, 2.73, 2.75, 2.97, 2.99, 2.87], "La20–H196": [2.8, 2.81, 2.57, 2.47, 2.62, 2.69, 2.64], "La24–O62": [3.33, 3.29, 3.31, 3.34, 3.33, 3.17, 2.85], "La27–O55": [3.62, 3.08, 2.86, 2.82, 2.8, 2.79, 2.74], "La31–H196": [2.68, 2.7, 2.55, 2.4, 2.59, 2.86, 3.1], "La33–O58": [3.36, 3.01, 2.91, 2.88, 2.87, 2.89, 2.84], "La34–O126": [2.66, 2.64, 2.64, 3.06, 2.97, 3.26, 3.65], "La35–O178": [2.68, 2.77, 2.79, 2.85, 3.28, 3.77, 4.02], "La35–H196": [2.6, 2.6, 3.07, 3.83, 4.45, 4.87, 5.16], "O126–H196": [2.98, 2.96, 2.52, 1.29, 0.99, 0.97, 0.98]}}}, "hydrogen's_vibrations_in_r²SCAN": {"moving_atoms_with_all_others_held": ["H196"], "harmonic_modes_per_cm": {"start": [646, 820, 838], "top": ["1364i", 706, 1310], "end": [673, 968, 3200]}, "zero_point_energy_to_add_eV": {"barrier": {"H": -0.018, "D": -0.013}, "reverse_barrier": {"H": -0.175, "D": -0.124}, "reaction_energy": {"H": 0.157, "D": 0.111}}}, "rates": {"about": "Estimates as (kT/h) exp(−barrier/kT), with any zero-point term above, and with no entropy or tunnelling. They are for atoms that already lie as at that end, so the supply of a reactant isn't in them. A barrier under 0.15 eV has none, nor has a path with no top between its ends, or an end that is held or that lies over a dip. The isotope ratio is from the harmonic partition functions of the modes above. An error of 0.1 eV is a factor of 18 at 125 °C, and of 6 at 400 °C.", "forward at 125 °C": {"log10_per_second": {"HSE06": -16.2, "HISS": -18.9, "r²SCAN": -16.1}, "spread_in_decades": 2.8, "rate_over_that_with_D_for_every_moving_H": 1.3}, "forward at 400 °C": {"log10_per_second": {"HSE06": -4.1, "HISS": -5.7, "r²SCAN": -4.0}, "spread_in_decades": 1.7, "rate_over_that_with_D_for_every_moving_H": 1.4}, "reverse at 125 °C": {"log10_per_second": {"HSE06": 6.1, "HISS": 4.0, "r²SCAN": 8.4}, "spread_in_decades": 4.4, "rate_over_that_with_D_for_every_moving_H": 4.6}, "reverse at 400 °C": {"log10_per_second": {"HSE06": 9.1, "HISS": 7.9, "r²SCAN": 10.5}, "spread_in_decades": 2.6, "rate_over_that_with_D_for_every_moving_H": 2.6}}, "electrons_in_HSE06": {"gap of amorphous La₂O₃, eV": 4.72, "start": {"iao_charges": {"H196": -0.32, "La18": 1.1, "La35": 1.1, "La20": 1.14, "La31": 1.12, "O126": -0.75}}, "top": {"iao_charges": {"H196": 0.08, "La18": 0.89, "La35": 1.04, "La20": 1.06, "La31": 1.02, "O126": -0.78}, "localised orbitals over the valence edge of amorphous La₂O₃": [{"eV": 2.78, "spin": "both", "filling": 1.0, "largest_shares": {"H196": 0.38, "O126": 0.16, "La18": 0.12, "La35": 0.06}}, {"eV": 5.04, "spin": "both", "filling": 0.0, "largest_shares": {"La18": 0.12, "La3": 0.06, "La20": 0.04, "H196": 0.04}}]}, "end": {"iao_charges": {"H196": 0.35, "La18": 0.81, "La35": 0.91, "La20": 1.05, "La31": 1.05, "O126": -0.76}, "hirshfeld_spins": {"La31": 0.11, "La20": -0.09, "La18": -0.03, "La10": -0.02}, "localised orbitals over the valence edge of amorphous La₂O₃": [{"eV": 3.25, "spin": "up", "filling": 1.0, "largest_shares": {"La18": 0.22, "La35": 0.17, "La31": 0.17, "La20": 0.07}}, {"eV": 3.26, "spin": "down", "filling": 1.0, "largest_shares": {"La18": 0.25, "La35": 0.17, "La20": 0.16, "La31": 0.07}}, {"eV": 4.79, "spin": "down", "filling": 0.0, "largest_shares": {"La18": 0.16, "La31": 0.09, "La35": 0.08, "La20": 0.07}}]}}, "ends_in_HSE06": {"start": [{"atom": "H196", "bonds_angstrom": {"La18": 2.5, "La35": 2.607, "La31": 2.672, "La20": 2.753}, "bond_angles_degrees": [95.5, 101.4, 105.0, 106.5, 114.1, 129.6]}, {"atom": "La18", "bonds_angstrom": {"O134": 2.347, "O58": 2.395, "O88": 2.448, "H196": 2.5, "O71": 2.532, "O55": 2.588}}, {"atom": "La35", "bonds_angstrom": {"O87": 2.339, "O79": 2.383, "O139": 2.489, "O71": 2.548, "O47": 2.572, "H196": 2.607, "O178": 2.634}}, {"atom": "La20", "bonds_angstrom": {"O178": 2.386, "O89": 2.393, "O88": 2.432, "O126": 2.488, "O146": 2.505, "H196": 2.753}}, {"atom": "La31", "bonds_angstrom": {"O142": 2.287, "O70": 2.361, "O126": 2.454, "O85": 2.47, "O45": 2.626, "H196": 2.672}}, {"atom": "O126", "bonds_angstrom": {"La1": 2.368, "La31": 2.454, "La20": 2.488, "La34": 2.713}, "bond_angles_degrees": [97.9, 98.0, 101.0, 106.0, 116.3, 133.7]}], "end": [{"atom": "H196", "bonds_angstrom": {"O126": 0.979, "La20": 2.662}, "bond_angles_degrees": [96.2]}, {"atom": "La18", "bonds_angstrom": {"O134": 2.347, "O88": 2.367, "O58": 2.372, "O71": 2.52}, "bond_angles_degrees": [72.5, 81.9, 88.9, 129.7, 137.2, 145.1]}, {"atom": "La35", "bonds_angstrom": {"O87": 2.29, "O79": 2.338, "O139": 2.388, "O47": 2.489, "O71": 2.607}}, {"atom": "La20", "bonds_angstrom": {"O178": 2.359, "O89": 2.375, "O146": 2.411, "O88": 2.569, "O73": 2.656, "H196": 2.662}}, {"atom": "La31", "bonds_angstrom": {"O142": 2.361, "O85": 2.362, "O70": 2.44, "O126": 2.57, "O45": 2.631}}, {"atom": "O126", "bonds_angstrom": {"H196": 0.979, "La1": 2.357, "La31": 2.57}, "bond_angles_degrees": [99.9, 112.8, 119.8]}]}, "near_atoms_in_HSE06_angstrom": {"start": {"H196": [0.02, -0.7, -1.27], "O126": [-0.48, 0.42, 1.43], "La31": [-0.66, -1.99, 0.97], "La20": [-0.46, 1.92, -0.56], "O88": [1.95, 1.63, -0.73], "La18": [2.29, -0.27, -2.23], "O89": [-2.64, 2.19, 0.38], "La1": [0.83, 0.28, 3.39], "O178": [-1.92, 1.27, -2.33], "O134": [3.39, -0.67, -0.19], "O70": [0.6, -2.0, 2.97], "O85": [0.74, -3.68, -0.15], "La35": [-1.57, -1.15, -3.28], "O45": [-2.32, -1.46, 2.94], "La34": [-2.82, 1.14, 2.59], "La12": [3.88, 1.31, 0.93], "O71": [0.81, -0.91, -4.18], "O142": [-2.63, -3.09, 0.58], "La3": [-4.0, 1.09, -1.22], "O47": [-3.85, -1.08, -2.11], "O167": [2.96, 1.24, 3.12], "O146": [-0.38, 4.35, 0.05], "O64": [-0.69, 1.87, 4.18], "O73": [0.81, 4.01, -2.57], "O79": [-1.92, -3.41, -2.61], "O58": [2.68, 1.58, -3.7], "O177": [2.93, -3.97, 1.97], "La36": [-1.24, -2.49, 4.63], "La27": [-3.94, -3.34, -1.35], "La24": [-4.21, -2.86, 2.28], "La17": [-2.41, 4.65, 1.12], "O62": [-5.21, 0.39, 2.24], "O168": [5.11, 2.73, -0.53], "O54": [-1.37, -4.95, 3.11], "O55": [3.8, -2.33, -2.67], "O81": [-1.96, 4.72, -3.84], "La33": [0.65, 4.25, -4.84], "La8": [-4.28, 4.22, -2.68], "La19": [5.1, 5.06, 0.73]}, "top, those over 0.1 Å from the start": {"H196": [0.0, 0.0, 0.0], "O126": [-0.24, 0.37, 1.23], "La31": [-0.65, -2.09, 0.96], "La20": [-0.49, 2.3, -0.79], "O88": [2.01, 1.87, -0.68], "La18": [2.07, 0.07, -2.09], "O178": [-2.04, 1.5, -2.4], "O134": [3.51, -0.58, -0.48], "O85": [0.85, -3.62, -0.17], "O45": [-2.29, -1.4, 2.83], "La34": [-2.87, 1.26, 2.55], "O71": [0.85, -0.94, -4.06], "O142": [-2.56, -3.35, 0.59], "O47": [-3.72, -1.11, -2.04], "O146": [-0.39, 4.56, 0.14], "O64": [-0.64, 1.94, 4.11], "O73": [0.72, 3.93, -2.36], "O58": [2.42, 1.83, -3.79], "O177": [2.98, -3.85, 1.93], "La27": [-3.97, -3.42, -1.45], "La17": [-2.41, 4.89, 1.16], "O62": [-5.18, 0.49, 2.19], "O168": [5.08, 2.85, -0.5], "O54": [-1.37, -4.84, 3.2], "O55": [4.55, -2.8, -2.67], "O81": [-1.81, 4.46, -3.89], "La33": [0.73, 4.13, -4.71], "La8": [-4.16, 4.06, -2.66]}, "end, those over 0.1 Å from the start": {"H196": [0.9, 0.74, 0.61], "O126": [0.24, 0.47, 1.28], "La31": [-0.66, -1.9, 0.9], "La20": [-0.73, 2.32, -0.78], "O88": [1.77, 1.76, -0.6], "La18": [1.98, 0.08, -2.26], "O89": [-2.55, 1.4, 0.42], "La1": [0.86, 0.3, 3.55], "O178": [-2.58, 2.36, -2.24], "O134": [3.29, -0.58, -0.44], "O85": [0.69, -3.59, -0.06], "La35": [-1.58, -1.44, -3.38], "O45": [-2.24, -1.17, 2.87], "La34": [-2.99, 1.34, 2.64], "O71": [0.85, -1.03, -4.23], "O142": [-2.65, -3.16, 0.67], "La3": [-4.13, 0.92, -1.2], "O47": [-3.74, -1.16, -2.17], "O146": [-0.59, 4.59, 0.04], "O64": [-0.75, 1.98, 4.12], "O73": [0.71, 3.87, -2.39], "O79": [-2.01, -3.6, -2.61], "O58": [2.36, 1.78, -3.87], "O177": [3.02, -4.02, 1.95], "La36": [-1.28, -2.4, 4.59], "La27": [-4.15, -3.38, -1.47], "La24": [-4.3, -2.44, 2.23], "La17": [-2.46, 5.41, 1.16], "O62": [-5.28, 0.27, 2.31], "O168": [5.06, 2.51, -0.56], "O54": [-1.39, -4.72, 3.28], "O55": [4.46, -2.74, -2.56], "O81": [-1.39, 4.8, -4.12], "La33": [0.8, 4.02, -4.8], "La8": [-4.41, 4.01, -2.42], "La19": [4.96, 5.4, 1.04]}}, "other_routes_in_r²SCAN": ["Its top lies 0.09 eV over the given one's."], "run_times": ["r²SCAN relaxation in our DFT code (195 atoms): 94 s on 16 vCPUs (AMD EPYC).", "r²SCAN single point with a search for lower states in our DFT code, 5 runs (195 atoms): 114 to 2,275 s each on 16 vCPUs (AMD EPYC, AMD EPYC 9755, Intel Xeon).", "sketches of the reaction's routes from a model of springs: 3 s on 2 vCPUs (Intel Xeon).", "searches for saddles and their ends with a learned potential, and not DFT (195 atoms): 15 s on one shared H100.", "r²SCAN single point in our DFT code, 4 runs (195 atoms): 49 to 353 s each on 16 vCPUs (AMD EPYC, Intel Xeon).", "r²SCAN relaxation of a reaction's end in our DFT code, 8 runs (195 atoms): 190 to 715 s each on 16 vCPUs (AMD EPYC 9755, Intel Xeon, Intel Xeon 6975P-C, Intel Xeon Platinum 8259CL).", "r²SCAN elastic band in our DFT code, 2 runs (195 atoms): 803 to 3,115 s each on 16 vCPUs (AMD EPYC, Intel Xeon).", "HSE06 relaxation in our DFT code (195 atoms): 438 s on 16 vCPUs (AMD EPYC).", "HSE06 single point with a search for lower states in our DFT code (195 atoms): 28 s on one H200.", "HSE06 relaxation of a reaction's end in our DFT code, 2 runs (195 atoms): 381 to 881 s each on 16 vCPUs (AMD EPYC, AMD EPYC 9755).", "HSE06 elastic band in our DFT code (195 atoms): 11,055 s on 32 vCPUs (Intel Xeon).", "HSE06 single point with a search for lower states in our DFT code, 4 runs (195 atoms): 31 to 76 s each on one H100.", "HISS single point with a search for lower states in our DFT code, 4 runs (195 atoms): 46 to 164 s each on one H100.", "HISS single point with a search for lower states in our DFT code (195 atoms): 43 s on one H200.", "r²SCAN displacements of hydrogen in our DFT code, 3 runs (195 atoms): 216 to 398 s each on 16 vCPUs (AMD EPYC 9755, Intel Xeon)."]}